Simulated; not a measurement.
{"formula": "Sr6In2N", "space_group": "Fm-3m", "property": "electric field gradients and quadrupole couplings", "method": {"name": "r²SCAN", "program": "dft", "known_error": "In our tests on 74 crystals, none a known magnet or with a U, 83 quadrupole couplings lay typically 10% from the measured ones, but small ones can be far off, and in four salts with nearly degenerate d orbitals Fe's Mössbauer splittings were mostly 1.6 to 3 times too large."}, "notes": ["The gradients are for atoms at rest. Vzz is the tensor's principal value of largest size. A coupling is the size of eQVzz/h, for the isotope's tabulated quadrupole moment Q (Stone, IAEA, INDC(NDS)-0833, 2021).", "Spin–orbit coupling is left out, which can move the gradients at and beside In. In our tests it moved some heavy elements' by next to nothing, and Bi's in Bi₂Se₃ by over half.", "The gradients are those of the magnetic state, whose order, uneven filling of the orbitals or slight distortion can give a site a gradient or an asymmetry that the structure's symmetry forbids. Where it makes a site's atoms differ, the largest is given. An NQR line leaves out the hyperfine field of that order, which would split it.", "The remaining notes are on the crystal's structure and ground state.", "r²SCAN can give a metal moments that are too large, or that the real one lacks, and can choose the wrong order."], "values": {"sites": {"Sr": {"Vzz_1e21_V_per_m2": -5.39, "asymmetry": 0.0, "Vzz_axis": "along ⟨100⟩ (towards a neighbouring N)", "isotope": "87Sr", "quadrupole_coupling_size_MHz": 39.8, "highest_NQR_line_MHz": 6.63}, "In": {"Vzz_1e21_V_per_m2": 0.0}, "N": {"Vzz_1e21_V_per_m2": 0.0}}}, "structure": {"cell": {"a": 10.749}, "sites": [["Sr", "24e", 0.2374, 0, 0], ["In", "8c", 0.25, 0.25, 0.25], ["N", "4a", 0, 0, 0]], "relaxed_in": "r²SCAN", "starting_structure": "a calculated one from the Alexandria database"}, "ground_state": {"method": "r²SCAN", "program": "dft", "energy_above_hull_meV_per_atom": 0, "magnetic_order": "ferromagnetic"}, "notes_on_the_results": {"notes": ["Among the atoms of Sr, Vzz lies along 3 different directions."]}, "run_times": {"this_property": ["r²SCAN single point with electric field gradients, 2 runs (9 atoms, spin-polarised): 25 s (9×9×9 k-mesh) and 30 s (11×11×11 k-mesh) on 16 vCPUs (AMD EPYC)."]}}